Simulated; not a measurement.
{"material": "amorphous SiO₂/largely crystalline HfO₂ with an oxide layer of Sm, at 3.6×10¹⁴ cations/cm²", "family": "thinner and thicker dipole layers between amorphous silica and largely crystalline hafnia", "design": {"dopant": "Sm", "codopant": null, "share": 50, "cations": 4}, "added_cations_1e14_per_cm2": {"Sm": 3.63}, "method": "Learned potentials made this structure. NEP89 quenched the two films, and PET-MAD relaxed them, and then, with every mass set to 25 u, melted the middle of the stack at 5000 K, held it at 3200 K for 4.5 ps, cooled it to 1400 K in 9 ps and then to 100 K, and relaxed it. r²SCAN in our DFT code at 500 eV (PAW, Γ point, dipole correction) then relaxed it for up to 12 steps, towards 0.12 eV/Å. Atoms tagged 0 stayed where the potentials put them, and those tagged 2 moved as one body. The undoped stacks' and crystalline oxides' values were calculated beforehand in our DFT code, with the same PAW files. A threshold shift is the vacuum step of a blank, which is the same stack with a layer of HfO₂, less this stack's. The learned potential is poor for open 4f shells, so it melted Y in place of Sm, and only the DFT relaxation tells the two apart. There Sm is trivalent, with its 4f electrons held in the core, so their levels are left out of the gap. The blank's layer has as many cations as this one. What HSE06 adds to the blank is taken from a blank with eight. No cell was tested for whether bonds still join the silica to the hafnia.", "check_against_measurements": "At this dose the method failed its check. With La, Al and Y, mean shifts from the blank were 0.165 V off, where predicting no shift gives 0.166, though the three came out in the measured order. From the stack with no layer, which wasn't the check's zero, they were 0.05 V off. The measured values were interpolated or scaled from other doses, and the other elements and quantities are unchecked at this one. No measured shift was compared for Sm.", "limits": "There is no silicon channel, gate metal or fixed charge, and the layer was put at the interface by hand. The potentials have no explicit long-range electrostatics. PET-MAD's energies favour large dipoles more than r²SCAN's do, so it probably exaggerates differences between layers. The slab's free faces can set its gap. The melt's height is fixed by an assumed volume for each oxide, which the added thickness mostly repeats.", "note": "This is one small glass. Its step scatters from glass to glass by 0.6 to 1.2 V, depending on the layer, so only the mean of many is a prediction. A state's shares are as our DFT code divides it among the atoms, and another division would give other shares.", "caution": "Some of these results are doubtful; see the notes after them.", "zero_of_the_shifts": "The blank only adds HfO₂ to HfO₂, which should shift nothing, yet its vacuum step lies 0.21 ± 0.05 V from that of the stack with no layer, for an unknown cause. So the zero of these shifts is unsure by about that much, and those from the blank were mostly more negative than the measured ones.", "threshold_shift_of_all_cells_V": {"mean": -0.344, "standard_error": 0.074, "cells": 128, "mean_from_the_stack_with_no_layer": -0.13}, "r2SCAN": {"vacuum_step_hafnia_less_silica_eV": -1.743, "slab_gap_eV": 4.243, "highest_filled_state_shares": {"O": 0.95, "Si": 0.0, "Hf": 0.04, "Sm": 0.01}, "lowest_empty_state_shares": {"O": 0.39, "Si": 0.0, "Hf": 0.61, "Sm": 0.0}, "threshold_shift_V": 1.08, "largest_force_left_eV_per_angstrom": 0.114, "dopants": {"Sm": {"effective_coordination_number": 5.72, "oxygen_bond_angstrom": 2.338, "share_of_its_oxygens_on_Si": 0.33, "share_of_its_oxygens_on_Hf": 0.81}}, "Si_O_Si_bridges": 42, "oxygens_on_one_Si": 12, "O_O_bonds": 0}, "structure_from_the_learned_potentials": {"cell_angstrom": [10.5, 10.5, 28.0], "elements": "O O O O O O O O O Si O O Si Si O Si Si Si O O O O O O O Si O O O O O Si O O O O O O O O O O Si Si Si O Si O O O Si O O O Si Si O O Si Si Si O Si O Si Si O O Si O Si Si O Hf O O Hf Hf Hf O O Hf Hf O O O O Hf O O O O Hf Hf Hf Hf Hf O O O O Hf Hf O O O Hf O Hf O O O Hf Hf O O Hf O O Hf O Hf O O O Hf Hf O O O O O O Hf O O O O O O O O O O O O O Sm Sm O Sm O Sm O", "tags": "0110111011010100010100100010011100100001110011011111110100010000010011112111221212211112112211111122211222221222112122222212122111112212221211111111111111", "positions_angstrom": [[2.528, 2.356, 7.836], [2.782, 7.95, 11.058], [9.298, 0.696, 10.505], [9.384, 2.866, 5.563], [2.639, 2.412, 12.383], [1.059, 4.411, 11.409], [8.057, 8.009, 12.968], [5.701, 1.542, 8.221], [4.353, 2.005, 10.396], [1.58, 7.902, 9.99], [9.777, 0.232, 5.833], [0.583, 6.811, 10.629], [1.121, 2.605, 8.61], [4.897, 8.417, 14.37], [4.651, 5.591, 5.294], [5.046, 5.304, 8.448], [5.757, 1.38, 6.609], [9.856, 9.811, 9.847], [10.267, 6.33, 7.649], [8.043, 1.752, 12.731], [6.161, 8.542, 7.951], [0.676, 4.146, 8.454], [4.684, 8.555, 12.764], [8.3, 8.687, 6.282], [2.06, 7.514, 8.434], [2.782, 2.344, 6.218], [3.212, 10.481, 11.726], [6.246, 7.569, 5.508], [6.214, 5.723, 7.416], [9.161, 8.64, 10.705], [0.931, 9.406, 9.934], [10.358, 5.484, 11.193], [2.756, 3.814, 5.53], [6.211, 10.37, 6.134], [7.022, 2.052, 10.368], [10.495, 1.789, 7.769], [9.468, 9.701, 8.288], [2.093, 6.323, 6.124], [4.251, 1.66, 5.995], [4.808, 9.178, 10.106], [1.184, 2.173, 10.182], [6.841, 7.669, 10.516], [6.706, 8.83, 6.454], [8.045, 3.649, 6.15], [3.894, 9.044, 11.439], [5.038, 1.467, 12.876], [3.29, 5.213, 6.112], [9.434, 5.017, 16.991], [0.227, 2.42, 12.931], [4.825, 6.636, 9.327], [3.846, 1.47, 11.816], [5.559, 4.021, 9.294], [7.153, 10.099, 11.535], [9.446, 5.399, 12.548], [1.117, 7.121, 7.163], [7.888, 1.048, 11.316], [1.428, 1.684, 5.569], [7.371, 4.934, 5.322], [9.78, 4.975, 8.415], [1.2, 2.832, 11.697], [6.162, 5.963, 5.811], [6.855, 2.518, 6.173], [9.676, 9.382, 6.717], [8.59, 4.231, 7.59], [10.389, 1.69, 6.137], [5.696, 8.01, 9.418], [3.717, 4.89, 7.642], [0.492, 8.458, 6.472], [7.758, 8.59, 11.487], [9.328, 5.111, 9.96], [5.676, 2.422, 9.568], [10.323, 3.678, 16.863], [3.561, 9.174, 22.706], [1.448, 7.879, 15.247], [5.337, 0.764, 16.895], [5.321, 5.336, 17.144], [1.812, 2.773, 22.276], [1.813, 8.022, 22.274], [8.674, 1.477, 18.591], [7.064, 6.733, 22.643], [4.833, 8.608, 17.755], [3.562, 5.358, 21.176], [5.313, 8.021, 22.275], [0.85, 9.86, 15.185], [10.202, 8.022, 18.444], [10.317, 2.797, 18.277], [7.332, 7.568, 17.705], [0.066, 0.108, 21.175], [0.229, 5.607, 19.105], [1.467, 3.626, 16.655], [0.06, 3.923, 22.7], [5.311, 9.488, 20.887], [1.783, 1.931, 18.606], [5.89, 5.045, 15.254], [5.517, 6.806, 18.511], [9.174, 6.864, 14.098], [5.382, 1.298, 14.78], [3.408, 3.166, 18.311], [0.063, 6.734, 22.642], [3.564, 1.483, 22.649], [1.813, 4.237, 20.884], [3.499, 10.121, 16.967], [3.184, 4.741, 16.964], [8.815, 9.492, 20.883], [1.815, 1.511, 20.694], [8.816, 6.763, 20.688], [8.812, 2.771, 22.269], [0.063, 9.175, 22.7], [0.049, 9.679, 17.215], [7.06, 3.922, 22.696], [5.309, 1.509, 20.688], [7.064, 1.482, 22.64], [8.874, 6.372, 18.408], [1.575, 7.05, 18.607], [5.312, 6.76, 20.691], [3.45, 8.623, 15.166], [5.311, 2.772, 22.27], [8.812, 4.24, 20.881], [8.818, 1.512, 20.687], [0.062, 5.357, 21.174], [1.815, 6.759, 20.691], [7.063, 0.106, 21.174], [0.104, 0.317, 19.039], [3.563, 3.924, 22.702], [3.474, 6.006, 18.856], [7.062, 5.357, 21.174], [3.563, 0.106, 21.18], [7.371, 2.812, 18.2], [6.426, 3.038, 14.951], [7.877, 5.398, 14.664], [1.968, 8.77, 17.497], [5.501, 6.964, 14.716], [1.815, 9.486, 20.882], [8.814, 8.024, 22.271], [7.049, 0.247, 19.067], [3.562, 6.732, 22.646], [0.063, 1.482, 22.646], [5.31, 4.238, 20.88], [3.401, 0.494, 18.88], [7.063, 9.173, 22.7], [7.104, 5.586, 19.146], [1.911, 6.332, 16.681], [0.683, 6.98, 13.753], [3.463, 1.02, 15.234], [3.966, 4.402, 15.208], [9.884, 2.766, 15.575], [5.852, 9.683, 14.907], [6.818, 9.574, 17.12], [5.41, 2.125, 18.591], [8.793, 0.148, 17.0], [8.724, 3.409, 13.791], [9.898, 7.87, 15.829], [1.329, 1.521, 14.799], [1.59, 0.807, 17.004]]}, "structure_after_r2SCAN": {"cell_angstrom": [10.5, 10.5, 28.0], "elements": "O O O O O O O O O Si O O Si Si O Si Si Si O O O O O O O Si O O O O O Si O O O O O O O O O O Si Si Si O Si O O O Si O O O Si Si O O Si Si Si O Si O Si Si O O Si O Si Si O Hf O O Hf Hf Hf O O Hf Hf O O O O Hf O O O O Hf Hf Hf Hf Hf O O O O Hf Hf O O O Hf O Hf O O O Hf Hf O O Hf O O Hf O Hf O O O Hf Hf O O O O O O Hf O O O O O O O O O O O O O Sm Sm O Sm O Sm O", "tags": "0110111011010100010100100010011100100001110011011111110100010000010011112111221212211112112211111122211222221222112122222212122111112212221211111111111111", "positions_angstrom": [[2.528, 2.356, 7.836], [2.775, 8.056, 11.033], [9.227, 0.716, 10.554], [9.384, 2.866, 5.563], [2.607, 2.508, 12.309], [1.14, 4.503, 11.272], [8.11, 8.098, 12.942], [5.701, 1.542, 8.221], [4.218, 2.098, 10.219], [1.584, 7.99, 9.953], [9.777, 0.232, 5.833], [0.578, 6.906, 10.562], [1.121, 2.605, 8.61], [5.094, 8.682, 14.184], [4.651, 5.591, 5.294], [5.046, 5.304, 8.448], [5.757, 1.38, 6.609], [9.822, 9.853, 9.848], [10.267, 6.33, 7.649], [7.867, 1.632, 12.857], [6.161, 8.542, 7.951], [0.676, 4.146, 8.454], [4.791, 8.663, 12.594], [8.3, 8.687, 6.282], [2.06, 7.514, 8.434], [2.782, 2.344, 6.218], [3.237, 10.581, 11.673], [6.246, 7.569, 5.508], [6.214, 5.723, 7.416], [9.115, 8.652, 10.646], [0.91, 9.486, 9.934], [10.419, 5.57, 11.126], [2.756, 3.814, 5.53], [6.211, 10.37, 6.134], [6.944, 2.066, 10.432], [10.495, 1.789, 7.769], [9.468, 9.701, 8.288], [2.093, 6.323, 6.124], [4.251, 1.66, 5.995], [4.78, 9.232, 9.984], [1.17, 2.148, 10.154], [6.785, 7.654, 10.529], [6.706, 8.83, 6.454], [8.045, 3.649, 6.15], [3.909, 9.148, 11.338], [5.09, 1.748, 12.595], [3.29, 5.213, 6.112], [9.85, 5.477, 16.634], [0.149, 2.527, 12.726], [4.797, 6.642, 9.315], [3.813, 1.591, 11.674], [5.606, 4.049, 9.295], [7.066, 10.078, 11.47], [9.588, 5.543, 12.513], [1.117, 7.121, 7.163], [7.796, 1.027, 11.362], [1.428, 1.684, 5.569], [7.371, 4.934, 5.322], [9.78, 4.975, 8.415], [1.183, 2.928, 11.577], [6.162, 5.963, 5.811], [6.855, 2.518, 6.173], [9.676, 9.382, 6.717], [8.59, 4.231, 7.59], [10.389, 1.69, 6.137], [5.672, 8.011, 9.397], [3.717, 4.89, 7.642], [0.492, 8.458, 6.472], [7.73, 8.596, 11.452], [9.341, 5.131, 9.963], [5.65, 2.448, 9.543], [10.654, 4.085, 16.553], [3.918, 9.662, 22.407], [1.655, 8.198, 14.974], [5.69, 1.143, 16.551], [5.584, 5.558, 16.948], [2.169, 3.261, 21.976], [2.169, 8.51, 21.974], [9.058, 1.938, 18.274], [7.42, 7.221, 22.343], [5.178, 8.974, 17.473], [3.918, 5.846, 20.876], [5.669, 8.509, 21.975], [1.098, 10.169, 14.96], [10.52, 8.461, 18.2], [10.733, 3.272, 18.001], [7.628, 7.87, 17.302], [0.422, 0.596, 20.876], [0.561, 6.048, 18.811], [1.75, 4.019, 16.146], [0.416, 4.412, 22.4], [5.667, 9.976, 20.587], [2.129, 2.296, 18.34], [6.081, 5.354, 15.04], [5.841, 7.164, 18.197], [9.369, 7.054, 14.02], [5.72, 1.531, 14.405], [3.635, 3.597, 17.993], [0.42, 7.222, 22.343], [3.92, 1.972, 22.349], [2.169, 4.725, 20.585], [3.855, 10.484, 16.698], [3.409, 5.14, 16.658], [9.171, 9.98, 20.583], [2.171, 1.999, 20.395], [9.172, 7.251, 20.389], [9.169, 3.259, 21.969], [0.42, 9.664, 22.4], [0.414, 10.084, 16.985], [7.416, 4.41, 22.396], [5.665, 1.997, 20.389], [7.42, 1.97, 22.34], [9.227, 6.806, 18.06], [1.92, 7.483, 18.343], [5.669, 7.248, 20.391], [3.672, 8.937, 14.974], [5.667, 3.26, 21.97], [9.168, 4.729, 20.582], [9.174, 2.0, 20.387], [0.418, 5.845, 20.874], [2.171, 7.247, 20.391], [7.419, 0.594, 20.874], [0.464, 0.779, 18.763], [3.919, 4.413, 22.402], [3.796, 6.433, 18.574], [7.418, 5.846, 20.874], [3.919, 0.595, 20.88], [7.831, 3.289, 17.76], [6.57, 3.347, 14.689], [8.059, 5.634, 14.588], [2.311, 9.187, 17.303], [5.726, 7.275, 14.607], [2.172, 9.974, 20.583], [9.17, 8.512, 21.971], [7.426, 0.754, 18.757], [3.918, 7.22, 22.346], [0.419, 1.971, 22.346], [5.666, 4.727, 20.58], [3.77, 0.92, 18.603], [7.419, 9.662, 22.4], [7.469, 6.019, 18.85], [2.168, 6.74, 16.426], [0.857, 7.233, 13.552], [3.8, 1.246, 14.941], [4.154, 4.822, 14.904], [10.065, 3.084, 15.415], [6.095, 9.937, 14.59], [7.24, 9.951, 16.743], [5.791, 2.648, 18.21], [9.209, 0.607, 16.713], [8.742, 3.555, 13.671], [10.123, 8.18, 15.64], [1.602, 1.876, 14.554], [1.953, 1.171, 16.742]]}, "notes_on_the_results": {"known_limit": "Where our DFT code holds a lanthanide's 4f shell in the core, it uses pslibrary's PAW files with an added f projector. That projector was set by agreement with VASP, so a repeat in VASP isn't wholly independent. "}, "run_times": ["melt and quench of 2 cells with the learned potential PET-MAD, 64 runs (154 atoms): 2,962 to 6,970 s each on 4 vCPUs (AMD EPYC).", "r²SCAN relaxation in our DFT code, 128 runs (154 atoms): 125 to 928 s each on 16 vCPUs (AMD EPYC, Intel Xeon).", "HSE06 single point in our DFT code, 4 runs (154 atoms): 391 to 704 s each on 16 vCPUs (AMD EPYC, Intel Xeon)."]}